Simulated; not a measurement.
{"formula": "FeSi", "space_group": "C2/m", "property": "magnetic ordering temperature, exchange couplings and magnons", "method": {"name": "r²SCAN linear response, with a classical Monte Carlo", "program": "The DFT code and UppASD 6.0.2"}, "notes": ["The spins are turned slightly, with all the electrons free to relax, and the energy is mapped on E = −Σ J e·e over pairs of unit vectors, so a positive J favours parallel spins.", "The Curie–Weiss temperature is much rougher than an ordering temperature, and can have the wrong sign where couplings compete.", "A coupling's neighbours are the number of such pairs that an atom of its first site has, on average.", "The remaining notes are on the crystal's structure and ground state.", "r²SCAN puts the magnetic metals Cr, Fe and Co too low in energy beside many of their compounds, so one that has been made can seem unstable, most of all where that element is among its competing phases.", "r²SCAN can give a metal moments that are too large, or that the real one lacks, and can choose the wrong order."], "caution": "Some of these results are doubtful; see the notes after them.", "values": {"neel_temperature_K": 908, "mean_field_temperature_K": 1200, "curie_weiss_temperature_K": 523, "model_keeps_the_order": true, "magnon_bandwidth_meV": 718, "fastest_magnon_speed_km_per_s": 71, "slowest_magnon_speed_km_per_s": 59, "mean_spins_with_what_they_induce_μB": {"Fe": 1.42}, "chief_couplings": [{"pair": "Fe–Fe", "distance_Å": 2.62, "neighbours": 2, "spins": "parallel", "J_meV": 41.9}, {"pair": "Fe–Fe", "distance_Å": 2.73, "neighbours": 1, "spins": "opposed", "J_meV": 13.8}, {"pair": "Fe–Fe", "distance_Å": 2.75, "neighbours": 1, "spins": "parallel", "J_meV": 44.3}, {"pair": "Fe–Fe", "distance_Å": 2.85, "neighbours": 2, "spins": "parallel", "J_meV": 45.8}, {"pair": "Fe–Fe", "distance_Å": 3.94, "neighbours": 6, "spins": "67% opposed", "J_meV": {"from": -21.6, "to": -15.2}}, {"pair": "Fe–Fe", "distance_Å": 3.99, "neighbours": 2, "spins": "opposed", "J_meV": -11.0}, {"pair": "Fe–Fe", "distance_Å": 4.35, "neighbours": 4, "spins": "parallel", "J_meV": 8.9}, {"pair": "Fe–Fe", "distance_Å": 5.69, "neighbours": 2, "spins": "parallel", "J_meV": -10.5}]}, "measured": ["Measured on FeSi (P213): Curie-Weiss temperature -107 K (fit above 443 K).", "Measured on FeSi (P213): Curie-Weiss temperature -149 K.", "Measured on FeSi (B20 (FeSi type), P213): Curie-Weiss temperature -340 K."], "structure": {"cell": {"a": 8.219, "b": 2.847, "c": 3.935, "beta": 106.38}, "sites": [["Fe", "4i", 0.1205, 0, 0.3192], ["Si", "4i", 0.38, 0, 0.1722]], "relaxed_in": "r²SCAN", "starting_structure": "a calculated one from the Alexandria database"}, "ground_state": {"method": "r²SCAN", "program": "dft", "energy_above_hull_meV_per_atom": 89, "magnetic_order": "antiferromagnetic"}, "notes_on_the_results": {"notes": ["In this calculation it is a metal.", "All of one atom's couplings add up to: Fe +309 meV. In such a sum each counts as positive where it favours this order. The model fades them out between 12 and 24 Å, and each sum is of the faded ones, though the chief couplings are given whole. In the model, parallel spins lie 87 meV per spin above this order, with the structure held.", "In the model this order is stable against every small turn, so no spiral, canting or other order lies lower.", "Couplings that oppose this order cancel 31% of those that favour it. The Monte Carlo's figure is sensitive to errors in that share.", "The magnons are from linear spin-wave theory without anisotropy. The higher magnons would be broadened by the electrons' spin flips.", "The response is on a k-mesh of 1,200 points, with a smearing of 0.1 eV.", "A metal's distant couplings converge slowly. In our test on 142 metals of up to 16 atoms, by the force theorem, a k-mesh 1.5 times as fine, with the couplings faded out by 36 Å, changed the mean-field temperature by a median 1%. It changed those stiffnesses and magnon speeds that we would give as values by a median 3%, and one in ten by over 14%, and it reversed the order's stability against small turns in 9 of the metals.", "The remaining notes are on the crystal's structure and ground state.", "The crystal lies 89 meV per atom above another structure of this formula, one from the Materials Project in space group P2_13."]}, "run_times": {"this_property": ["r²SCAN single point (8 atoms, 180 k-points, spin-polarised, light settings): 6 s on 4 vCPUs (AMD EPYC).", "r²SCAN single point with exchange couplings (8 atoms, 1,200 k-points, spin-polarised): 12 min on 8 vCPUs (Intel Xeon).", "UppASD, classical Heisenberg Monte Carlo temperature scan with the model's ground state and spin waves (4 spins and 5,238 couplings per cell, supercells of some thousands of spins): 10 min on 4 vCPUs (Intel Xeon).", "Together these used 2.3 vCPU-hours."]}}